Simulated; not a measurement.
{"formula": "Fe3Ni2Rh", "space_group": "Cmmm", "property": "orbital make-up of the electronic states", "method": {"name": "r²SCAN, with Löwdin's projections of the states", "program": "our DFT code", "known_error": "In our tests on 61 crystals, our DFT code and VASP agreed within 0.05 eV on a centre and 1 point on a share nine times in ten, but another choice of orbitals often changes a share by 10 to 60% of itself, and typically moves a centre by 0.1 eV, or by 0.3 for an early metal's d and 0.7 for a metal's p."}, "notes": ["Our DFT code projects the states on free atoms' orbitals, made orthogonal by Löwdin's method, and our own script averages over energy, so counts and shares are approximate.", "A shell's centre is the mean energy of the middle 80% of its filled states, over all its element's atoms, and its marks are the means around their 10% and 90% points. Its count includes its share of the bonds, so a formally empty shell has one too.", "Energies are from the Fermi level, and states are counted down to −12 eV. A shell may have gaps between its marks, so its centre is a mean and needn't be a level. Weight in a distant band can pull a mark far out, and the centre too.", "Densities of states are of both spins, and are converged to about 5%, except beside narrow peaks and in dips. Those at the Fermi level are averaged over about 0.1 eV, so beside a steep edge they take in its tail.", "The rest of the states lies in shells that aren't named, such as most elements' outer s, or in no orbital, as between the atoms. Most metals' empty p shells aren't projected on, so their neighbours' counts and shares take in part of that weight.", "The remaining notes are on the crystal's structure and ground state.", "r²SCAN puts the magnetic metals Cr, Fe and Co too low in energy beside many of their compounds, so one that has been made can seem unstable, most of all where that element is among its competing phases.", "r²SCAN can give a metal moments that are too large, or that the real one lacks, and can choose the wrong order."], "structure": {"cell": {"a": 3.693, "b": 11.04, "c": 7.021}, "sites": [["Fe", "4k", 0, 0, 0.2411], ["Fe", "8n", 0, 0.3353, 0.2414], ["Ni", "2b", 0.5, 0, 0], ["Ni", "2c", 0.5, 0, 0.5], ["Ni", "4i", 0, 0.1671, 0], ["Rh", "4j", 0, 0.1616, 0.5]], "relaxed_in": "r²SCAN", "starting_structure": "a calculated one from the Alexandria database"}, "values": {"filled_shells": {"Fe 3d": {"electrons_per_atom": 6.6, "centre_eV": -3.14, "lower_mark_eV": -5.1, "upper_mark_eV": -0.8}, "Ni 3d": {"electrons_per_atom": 8.8, "centre_eV": -2.37, "lower_mark_eV": -4.3, "upper_mark_eV": -1.0}, "Rh 4d": {"electrons_per_atom": 8.4, "centre_eV": -2.84, "lower_mark_eV": -5.2, "upper_mark_eV": -0.7}}, "states_at_the_fermi_level_per_eV_per_atom": 0.85, "mean_states_per_eV_per_atom_in_ranges_from_the_fermi_level": {"−1.5 to 0 eV": 1.17, "−0.3 to 0 eV": 0.92, "0 to 0.3 eV": 0.73, "0 to 1.5 eV": 0.78}, "shares_at_the_fermi_level_percent": {"Fe 3d": 54, "Ni 3d": 20, "Rh 4d": 13, "the rest": 13}, "states_at_the_fermi_level_per_eV_per_atom_of_its_element": {"Fe 3d": 0.91, "Ni 3d": 0.51, "Rh 4d": 0.66}}, "ground_state": {"method": "r²SCAN", "program": "our DFT code", "energy_above_hull_meV_per_atom": 74, "magnetic_order": "ferromagnetic"}, "notes_on_the_results": {"notes": ["Within 1.5 eV of the Fermi level the density of states, per eV and atom and averaged over about 0.1 eV, is highest (2.00) at the lower end of that range. Within 1.5 eV of the Fermi level it is lowest (0.52) at +0.50 eV."]}, "run_times": {"this_property": ["Our DFT code, r²SCAN single point with density of states (12 atoms, 500 k-points, 3,610-point k-mesh for the density of states, spin-polarised): 93 s on 16 vCPUs (AMD EPYC)."]}}